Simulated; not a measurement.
{"formula": "CdSnAsP", "space_group": "I2_12_12_1", "property": "point defect", "of": {"defect": "Pm on Cd's site"}, "method": {"name": "r²SCAN+rVV10 supercell at one k-point, searched from several starting structures in PBEsol, corrected for its size, and set against HSE06's band edges, with the 4f electrons of Pm held in the core, as many as Pm³⁺ has", "program": "VASP 6.6.1, with our DFT code for the band edges and the permittivity, and pydefect 0.10.1 for the correction", "known_error": "This sort of defect wasn't checked systematically, but donors' levels deeper than 0.1 eV were 0.4 eV from measured ones on average, and anion vacancies' 0.6 eV; any level at which the 4f shell of Pm gains or loses an electron is missing, and so is any charge that needs one; formation energies were 0.5 eV off for Schottky and Frenkel pairs, nearly all in halides, and a like calculation of neutral oxygen vacancies was 0.8 eV off."}, "notes": ["Only the nearest neighbours are listed, so longer bonds may be left out."], "caution": "Some of these results are doubtful; see the notes after them.", "structure": {"cell": {"a": 5.967, "b": 6.04, "c": 11.78}, "sites": [["Cd", "4c", 0, 0.25, 0.1157], ["Sn", "4c", 0, 0.25, 0.6237], ["As", "4a", 0.2479, 0, 0.25], ["P", "4b", 0.25, 0.5122, 0]], "relaxed_in": "r²SCAN+rVV10", "starting_structure": "a calculated one, made by putting other elements into a structure from the Materials Project or the Crystallography Open Database and relaxing it with the learned potential PET-OMat"}, "values": {"host_band_gap_eV": 0.75, "stable_charges": [1, 0], "transition_levels": [{"charges": "+1/0", "above_valence_band_eV": 0.74, "below_conduction_band_eV": 0.01, "kind": "shallow donor"}], "formation_energy_with_fermi_level_at_valence_band_top_eV": {"+1": 1.2, "0": 1.94}, "formation_energy_with_fermi_level_in_mid_gap_eV": 1.57, "growth_for_these_energies": {"favours_the_defect": "most", "chemical_potentials_from_elements_at_0_K_eV": {"Pm": -3.56, "Cd": -0.41}, "in_equilibrium_with": ["solid CdSnAs₂ from the Materials Project", "solid Sn₄As₃ from the Materials Project", "solid PmP₅ (structure by analogy)", "solid PmP (structure by analogy)"]}}, "ground_state": {"method": "r²SCAN+rVV10", "program": "our DFT code", "energy_above_hull_meV_per_atom": 4, "magnetic_order": "none"}, "notes_on_the_results": {"notes": ["Charges from +1 to −1 were calculated, in a supercell of 48 atoms whose images lie 11.2 Å apart. There, at one mean-value k-point, away from Γ, VASP relaxed ten defect structures with PBEsol, and then, with r²SCAN+rVV10, the best at each charge that the defect held. A relaxation stops, often at its first step in the second functional, once it is predicted to gain under 4 meV more in the first or 8 meV in the second, and that gain is counted. One that runs out of steps may have up to 50 meV left. The size correction (after Kumagai and Oba) uses a static permittivity of 13.5 to 14.3 by axis, from our DFT code's perturbation theory with r²SCAN. That functional gives this crystal a direct gap of only 0.42 eV, so the permittivity is a rough one, from a coarse k-mesh that avoids the points of high symmetry.", "Aligned by the mean electrostatic potential, HSE06's valence-band top lies 0.19 eV below r²SCAN+rVV10's, and its conduction-band bottom 0.17 eV above r²SCAN+rVV10's, whose gap is 0.39 eV with the supercell's settings. These values leave out spin–orbit coupling, which narrows the ground state's gap by 0.04 eV. Unless it is said below, a deep level stays put while those edges move, so its depth changes by that edge's shift.", "The level (+1/0) is shallow: no deeper state of its electron was found by a search that began in PBEsol, and a hydrogen-like model with a calculated band mass of 0.068 free-electron masses binds it by under 0.01 eV.", "At a charge of +1, it has 2 P at 2.75 Å and 2 As at 2.82 Å, where Cd had 2 P at 2.57 Å and 2 As at 2.64 Å.", "These energies put the crystal 4 meV per atom above its competing phases of other formulas, which is within the functional's error, so it is taken as level with them, which narrows the chemical potentials' range or fixes them.", "The 4f electrons of Pm are held in the core, so any band edge, level or trapping that they would bring is left out. At a charge of −1 the extra electrons spread widely from each of the search's usual starting structures that settled in PBEsol, whose conduction band lies too low. So four distorted starting structures were relaxed again at a k-point where that band lies 0.23 eV higher. The lowest structure that kept those electrons localised was relaxed in r²SCAN+rVV10 at the usual k-point, and kept them there too.", "With the Fermi level at the valence-band top, the formation energy is 3.83 eV at a charge of −1. By these runs that charge is never stable, and in a larger cell the defect may not keep it.", "Another form of this crystal is 2 meV per atom lower, so this one may be unstable to a distortion that this supercell can't hold.", "The remaining notes are on the crystal's structure and ground state.", "In r²SCAN+rVV10, a gap as narrow as this crystal's is often half the real one, or less."]}, "run_times": {"this_property": ["Our DFT code, r²SCAN single point, 2 runs (8 atoms): 11 s (48 k-points) and 15 s (200 k-points) on 4 vCPUs (AMD EPYC).", "Our DFT code, r²SCAN single point with band energies (8 atoms, 135 k-points, bands at 115 k-points): 12 s on 16 vCPUs (AMD EPYC).", "Our DFT code, r²SCAN single point with band energies, 2 runs (8 atoms, bands at 4 k-points): 9 s (5×5×5 k-mesh) and 16 s (135 k-points) on 4 vCPUs (AMD EPYC).", "Our DFT code, HSE06 single point (8 atoms, 75 k-points): 52 s on 16 vCPUs (AMD EPYC).", "Our DFT code, r²SCAN DFPT permittivity and Born charges with their ground state (8 atoms, 48 k-points): 4.8 min on 4 vCPUs (AMD EPYC).", "Our DFT code, r²SCAN DFPT Γ-point phonons with their ground state (8 atoms, 48 k-points): 12 min on 16 vCPUs (AMD EPYC).", "pydefect, finite-size charge corrections, 11 runs: 2 s each on 4 vCPUs (AMD EPYC), summing to 22 s.", "Its runs, timed or not, include those on the perfect crystal, and any on an element, but not those behind its hull of competing phases."]}}